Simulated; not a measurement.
{"formula": "Ba6RhPt2Au", "space_group": "R3", "property": "Mössbauer parameters", "of": {"nucleus": "197Au"}, "method": {"name": "r²SCAN", "program": "dft", "known_error": "Those of linear gold(I) were 11 to 38% too small, and those of square-planar gold(III) up to 1.9 mm/s off, most of all where the measured one is near zero. These runs use the DFT code's usual PAW data, as the ground state did."}, "notes": ["The hyperfine field rests on the calculated magnetic order, leaves out its orbital and dipolar parts, which can be as large, and isn't given as a value. It has hardly been tested at this nucleus, and may be several times off.", "Spin–orbit coupling is left out, which can move the gradients at and beside Pt and Au. In our tests it moved some heavy elements' by next to nothing, and Bi's in Bi₂Se₃ by over half.", "The gradients are those of the magnetic state, whose order, uneven filling of the orbitals or slight distortion can give a site a gradient or an asymmetry that the structure's symmetry forbids.", "The line was fitted to shifts from −1.47 to +2.45 mm/s, so one outside that range may be further off."], "caution": "The crystal's structure or ground state is in some doubt; see the notes after the results.", "values": {"sites": {"Au": {"isomer_shift_mm_per_s": null, "quadrupole_splitting_mm_per_s": -0.77, "Vzz_1e21_V_per_m2": -7.26, "asymmetry": 0, "Vzz_axis": "along c", "contact_hyperfine_field_T": null}}}, "structure": {"cell": {"a": 7.83, "c": 22.25}, "sites": [["Ba", "9b", 0.0008, 0.3376, 0], ["Ba", "9b", 0.034, 0.6828, 0.494], ["Rh", "3a", 0, 0, 0.742], ["Pt", "3a", 0, 0, 0.4151], ["Pt", "3a", 0, 0, 0.9207], ["Au", "3a", 0, 0, 0.2395]], "relaxed_in": "r²SCAN", "starting_structure": "a calculated one from the Alexandria database"}, "ground_state": {"method": "r²SCAN", "program": "dft", "energy_above_hull_meV_per_atom": 53, "magnetic_order": "ferromagnetic", "kind_of_order_is_decided_in_this_method": false}, "notes_on_the_results": {"notes": ["The parameters are for atoms at rest. Velocities are for the γ ray of 77.3 keV. The splitting has the sign of eQVzz, for the ground level's tabulated quadrupole moment Q of +547 mb (Stone, IAEA, INDC(NDS)-0833, 2021).", "At Au the isomer shift comes out as +8.55 mm/s.", "At Au the calculation gives a contact hyperfine field of +17.5 T, counted as positive along the crystal's net spin moment.", "The isomer shift is against a source in Pt, from the density at the nucleus by a straight line that is fitted to the measured shifts of 12 sites. It misses those by nearly a fifth of their range, so the shift isn't given as a value.", "The remaining notes are on the crystal's structure and ground state.", "The magnetic order is undecided, since no order with opposed spins was tried. DFT often gives a metal weak moments that the real one lacks, so this one's may not be real."]}, "run_times": {"this_property": ["r²SCAN single point with electric field gradients (10 atoms, 11×11×11 k-mesh, spin-polarised): 9.7 min on 16 vCPUs (Intel Xeon).", "r²SCAN single point with electric field gradients on a coarser k-mesh as a check (10 atoms, 448 k-points, spin-polarised): 3.8 min on 16 vCPUs (Intel Xeon).", "Together these used 3.6 vCPU-hours."]}}